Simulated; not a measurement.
{"formula": "Ti2Co3Zn", "space_group": "P4/mmm", "property": "plasma frequency and Fermi velocity", "method": {"name": "r²SCAN", "program": "The DFT code and BoltzTraP2 26.3.1", "known_error": "In our tests on 28 metals, its plasma frequencies missed the measured ones by 13% in the median and were mostly too high, most of all in the magnets Fe and FeSn, at 1.7 and 2.6 times the measured."}, "notes": ["BoltzTraP2 interpolated the bands from 364 irreducible k-points. The sums over the Fermi surface are at 300 K, without spin–orbit coupling. The plasma frequency is Drude's, unscreened. All electrons are taken to have one mean free path λ, which isn't calculated. Correlations that make electrons heavier are left out.", "These are the figures of the magnetic order that is given, and can change much with that order.", "The remaining notes are on the crystal's structure and ground state.", "r²SCAN puts the magnetic metals Cr, Fe and Co too low in energy beside many of their compounds, so one that has been made can seem unstable, most of all where that element is among its competing phases.", "r²SCAN can give a metal moments that are too large, or that the real one lacks, and can choose the wrong order."], "caution": "The crystal's structure or ground state is in some doubt; see the notes after the results.", "values": {"plasma_frequency_eV": 3.07, "rms_fermi_velocity_1e5_m_per_s": 2.82, "resistivity_times_mean_free_path_1e-16_ohm_m2": 17.6, "lowest_plasma_frequency_eV": 1.12, "highest_plasma_frequency_eV": 3.67, "resistivity_times_mean_free_path_along_best_axis_1e-16_ohm_m2": 12.4, "resistivity_times_mean_free_path_along_worst_axis_1e-16_ohm_m2": 108}, "structure": {"cell": {"a": 2.991, "c": 8.526}, "sites": [["Ti", "2g", 0, 0, 0.1751], ["Co", "1c", 0.5, 0.5, 0], ["Co", "2h", 0.5, 0.5, 0.3343], ["Zn", "1b", 0, 0, 0.5]], "relaxed_in": "r²SCAN", "starting_structure": "a calculated one from the Alexandria database"}, "ground_state": {"method": "r²SCAN", "program": "dft", "energy_above_hull_meV_per_atom": 28, "magnetic_order": "antiferromagnetic", "kind_of_order_is_decided_in_this_method": false}, "notes_on_the_results": {"notes": ["The plasma frequency is 3.67 eV in the ab plane and 1.12 along c, with a root mean square of 3.07. On their own k-mesh, these sums have 0.58 states per eV and atom at the Fermi level.", "The resistivity times λ is 12.4 × 10⁻¹⁶ Ω m² in the ab plane and 108 along c, with a harmonic mean of 17.6.", "The remaining notes are on the crystal's structure and ground state.", "The magnetic order is undecided, since the lowest states are too close to rank with confidence."]}, "run_times": {"this_property": ["r²SCAN single point with band energies, 5 runs (12 atoms, 576 k-points, spin-polarised): from 12 s (bands at 63 k-points) to 46 s (bands at 320 k-points) on 16 vCPUs (AMD EPYC), summing to 2.6 min.", "BoltzTraP2, band interpolation and Boltzmann transport, 3 runs (12 atoms, 16 bands): from 5 s (63 irreducible k-points) to 8 s (156 irreducible k-points) on 4 vCPUs (AMD EPYC), summing to 20 s.", "Together these used 42 vCPU-minutes."]}}